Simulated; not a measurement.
{"formula": "Zn3InGaO6", "space_group": "R3m", "property": "point defect", "of": {"defect": "Mg on In's site"}, "method": {"name": "HSE06 supercell at one k-point, with the atoms held where r²SCAN left them after a search in PBEsol, and corrected for its size", "program": "VASP 6.6.1, with our DFT code for the band gap and the permittivities, and pydefect 0.10.1 for the correction"}, "notes": ["Charges from +1 to −1 were calculated, in a supercell of 99 atoms whose images lie 9.9 Å apart. There, at one mean-value k-point, away from Γ, VASP relaxed nine defect structures with PBEsol, and then, with r²SCAN, the best at each charge that the defect held. A relaxation stops, often at its first step in the second functional, once it is predicted to gain under 4 meV more in the first or 8 meV in the second, and that gain is counted. One that runs out of steps may have up to 50 meV left. The size correction (after Kumagai and Oba) uses a static permittivity of 9.6 to 11.5 by axis.", "Only the nearest neighbours are listed, so longer bonds may be left out.", "The remaining notes are on the crystal's structure and ground state.", "The gap of an oxide of Zn, Cd, In or tetravalent Sn in r²SCAN is often half the real one."], "caution": "Some of these results are doubtful; see the notes after them.", "structure": {"cell": {"a": 3.288, "c": 41.393}, "sites": [["Zn", "3a", 0, 0, 0], ["Zn", "3a", 0, 0, 0.1243], ["Zn", "3a", 0, 0, 0.5197], ["In", "3a", 0, 0, 0.2599], ["Ga", "3a", 0, 0, 0.3955], ["O", "3a", 0, 0, 0.0624], ["O", "3a", 0, 0, 0.1719], ["O", "3a", 0, 0, 0.3481], ["O", "3a", 0, 0, 0.4431], ["O", "3a", 0, 0, 0.5671], ["O", "3a", 0, 0, 0.9528]], "relaxed_in": "r²SCAN", "starting_structure": "a calculated one from the Materials Project"}, "values": {"host_band_gap_eV": 2.8, "stable_charges": [0, -1], "further_charges_may_be_stable": true, "transition_levels": [{"charges": "0/-1", "above_valence_band_eV": null, "below_conduction_band_eV": null}]}, "ground_state": {"method": "r²SCAN", "program": "our DFT code", "energy_above_hull_meV_per_atom": 14, "magnetic_order": "none"}, "notes_on_the_results": {"notes": ["VASP then ran HSE06 on three of the defect's structures and on the perfect cell, with the atoms held. Those are the states that were stable in r²SCAN or might become so, and the hybrid hasn't tested any other charge. The valence-band top is the perfect cell's highest level, moved by r²SCAN's step from its k-point to the true top, and the gap of 2.8 eV is HSE06's by our DFT code.", "As the Fermi level rises through the gap, the defect's charge goes from 0 to −1. (0/−1) isn't settled: at a charge of 0, the search for a trapped hole found only one that has at most a quarter of its orbital on any one atom, and whose depth this method can't give. It isn't known whether the defect can turn positive.", "Counting from the valence-band top, the study from r²SCAN's energies, in the same gap, has (0/−1) not settled.", "At a charge of −1, it has 6 O at 2.14 Å, where In had 6 O at 2.19 Å.", "In HSE06 some of the charge is in a band at a charge of 0, so that state is left out.", "These further numbers aren't settled. A state at a charge of 0 isn't counted, since some of the charge is in a band. If it is counted, then by HSE06's own states, at +1, 0 and −1, (0/−1) lies 0.17 eV above the valence-band top. The energy of a hole in a wide orbital depends on the cell. At its one k-point, the perfect crystal's highest filled level lies 0.11 eV below the valence-band top, and the hole gains up to 0.11 eV by exchange with itself.", "HSE06 often makes so wide a gap too narrow, by a few tenths of an eV or, in the widest, by over 2 eV, so levels may lie further from one edge or both than is given, and one just inside the true gap may be missed."], "on_the_method": {"known_error": "Only two deep acceptors' levels were checked, which were 0.06 and 0.13 eV deeper than measured."}}, "run_times": {"this_property": ["Our DFT code, r²SCAN single point (11 atoms, 100 k-points): 7 s on 4 vCPUs (Intel Xeon Platinum 8488C).", "Our DFT code, HSE06 single point with band energies (11 atoms, 100 k-points, bands at 1 k-point): 48 s on 16 vCPUs (AMD EPYC).", "Our DFT code, r²SCAN single point with band energies (11 atoms, 169 k-points, bands at 4 k-points): 10 s on 4 vCPUs (AMD EPYC).", "Our DFT code, r²SCAN DFPT Γ-point phonons, permittivity and Born charges with their ground state (11 atoms, 128 k-points, further k-points of its own for the field's response): 62 s on 16 vCPUs (AMD EPYC).", "pydefect, finite-size charge corrections, 16 runs: 2 to 5 s each on 4 vCPUs, summing to 42 s.", "Its runs, timed or not, include those on the perfect crystal, and the semilocal search for the defect's structures."]}}